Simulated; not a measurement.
{"material": "amorphous HfO₂", "defect": "Yb in place of Hf", "method": "These results are calculated by density functional theory, in the hybrid HSE06 unless a key names another functional. The film is modelled by 6 periodic cells, with no surface, which were chosen from 12 for a low energy and a wide gap. First the learned potential PET-MAD-S 1.6 quenched them from the melt at about 70 K/ps, with springs to keep hot anions from pairing. r²SCAN then aged each by keeping whichever of over 100 local disturbances lowered it, and r²SCAN+rVV10 relaxed it to zero stress. Plain r²SCAN then relaxed its atoms once more. Each site is a random Hf atom of a cell. The film only relaxes about the defect, and isn't melted or annealed with it, so an impurity that was there during growth may be bonded otherwise. Our plane-wave PAW DFT code relaxed each charge at fixed volume and spin, first in r²SCAN (500 eV) from distorted starts and from the neighbouring charges' structures, and then in HSE06 (450 eV) from the best of those, at Γ. Spin–orbit coupling and zero-point motion are left out. Charged cells have Kumagai and Oba's correction, and vertical levels that of Gake et al., both in our own code, with the film's dielectric constants from perturbation theory in r²SCAN, at Γ in one to three of its cells.", "known_error": "In our tests, mostly on vacancies, H and main-group guests in oxides and nitrides, a site's thermodynamic level in HSE06 moved by 0.05 eV in VASP at the same structures (root mean square), by 0.2 in a cell four times as large, and by 0.2 with 60% more starts, which moved a mean of six sites by 0.1. Most hardly moved, and a few by 1 eV or more. Those starts moved HSE06's vertical levels by 0.4 eV, and formation energies in both HSE06 and r²SCAN by 0.2, apart from two sites in Si₃N₄. Where we compared them, HSE06's gaps of such cells lay from about 1.5 eV under measured ones (SiO₂ and AlN) to about 1 over (Nb₂O₅), so whether a level near an edge is in a real film's gap isn't settled.", "check_against_measurements": "In HSE06, eleven vertical levels in amorphous oxides were 0.9 eV from measured absorption, photoemission and detrapping energies (root mean square), which misses our bar of 0.6, though an absorption also has the attraction that these leave out. The error in a change was 1.2 eV, against 2.1 for predicting none. HSE06's thermodynamic levels in two silicate glasses failed against redox potentials in melts: under 80% of pairs were in order, and changes were worse than predicting none. A melt compensates each charge and these cells don't, and the errors follow the defect's charge, by about 1 eV for each unit.", "warnings": ["Where a relaxed state has an unpaired hole on the film's anions, its spin was only tried parallel to the 4f shell's."], "definitions": "A level is the Fermi level at which two relaxed charges are equal in energy, whatever barrier lies between them. A vertical level keeps the atoms of its first charge, and has no attraction between electron and hole. Each method's edges are its own highest filled and lowest empty levels of the same cell with nothing added. They can be tail states, and they and the film's own traps can lie on the miscoordinated atoms that a fast quench leaves. U is the level at which a charge gains an electron less that at which it loses one. It is given only at sites where every carrier is on or beside the defect, and the spin on the Yb changes in both steps with no bond between anions made or broken, so its mean needn't be the difference of the mean levels. A carrier counts as spread if under about half of it lies in a sphere of 15 atoms' volume. So small a cell can't hold a shallow, hydrogen-like state. A state with no unpaired electron is spin-restricted. Each method has its own state of each charge, which is the lowest that it found, except that one with a spread carrier has to be 0.7 eV lower to count, and one with a carrier trapped elsewhere 0.5 eV. Charges that weren't tried can be lower, as the film itself can trap further carriers. A bond is any contact within 0.45 Å of the covalent radii's sum that no third atom bridges at over 80°. Formation energies have the Fermi level at the method's own valence edge, and exchange atoms with fcc Yb and hcp Hf. They leave out what the glass itself gained, where undoing the defect shows a gain. If the Yb held all the change, its formal valence would be the charge plus 4. An atom's spin or share is that in its Voronoi cell.", "charges_tried": ["0", "−1", "−2"], "site": "6 of 6", "place_angstrom": [10.05, 9.96, 1.89], "bonds_of_the_Hf_that_was_there_in_r2scan": "O at 1.94, O at 2.08, O at 2.11, O at 2.15, O at 2.17, O at 2.28, O at 2.35 Å", "the_host_cells_atoms_by_number_of_bonds_in_r2scan": {"Hf": {"5": 1, "6": 12, "7": 19, "8": 4}, "O": {"2": 3, "3": 42, "4": 25, "5": 2}}, "structure_before_relaxing_made_from_the_r2scan_host": {"lattice_angstrom": [[11.318, 0.218, -0.187], [0.216, 10.967, -0.018], [-0.187, -0.018, 10.689]], "positions_angstrom": {"Hf1": [10.1, 7.27, 6.88], "Hf2": [10.08, 7.34, -0.16], "Hf3": [4.22, 4.71, 1.27], "Hf4": [3.18, 8.56, 7.41], "Hf5": [4.3, 5.72, 5.97], "Hf6": [0.74, 1.91, 9.26], "Hf7": [3.31, 7.65, 10.53], "Hf8": [9.92, 6.94, 3.65], "Hf9": [4.31, 1.42, 3.61], "Hf10": [8.03, 4.73, 6.18], "Hf11": [7.99, 10.23, 10.1], "Hf12": [1.18, 5.61, 9.34], "Hf13": [7.8, 1.91, 4.42], "Hf14": [5.63, 3.45, 8.88], "Hf15": [8.94, 9.8, 5.06], "Hf16": [10.22, 3.78, 3.94], "Hf17": [-0.33, 9.79, 8.67], "Hf18": [8.78, 4.35, 9.51], "Hf19": [6.71, 10.39, 2.45], "Hf20": [6.57, 7.14, 8.35], "Hf21": [2.04, 3.28, 3.38], "Hf22": [1.45, 6.5, 2.17], "Hf23": [1.15, 5.49, 5.66], "Hf24": [7.9, 4.55, 2.11], "Hf25": [3.75, 8.6, 3.21], "Hf26": [6.62, 7.55, 4.53], "Hf27": [10.22, 2.08, 1.03], "Hf28": [1.9, 0.21, 1.03], "Hf29": [3.78, 1.9, 6.77], "Hf30": [4.54, -0.04, 9.56], "Hf31": [0.54, 1.5, 5.99], "Hf32": [6.94, 7.34, 1.05], "Hf33": [6.18, 10.42, 6.59], "Hf34": [1.08, 9.06, 5.13], "Hf35": [8.76, 1.84, 7.6], "O36": [9.69, 5.17, 2.56], "O37": [3.11, 9.21, 5.15], "O38": [9.78, 5.43, 5.28], "O39": [1.72, 8.12, 3.36], "O40": [7.88, 0.41, 6.14], "O41": [3.01, 9.28, 1.21], "O42": [3.91, 9.16, 9.28], "O43": [-0.02, 0.03, 1.91], "O44": [1.46, 3.71, 9.03], "O45": [4.67, 6.93, 7.61], "O46": [5.22, 1.12, 5.49], "O47": [6.82, 5.11, 8.75], "O48": [8.09, 9.11, 1.48], "O49": [5.84, 8.35, 2.53], "O50": [0.67, 3.43, 5.29], "O51": [7.43, 2.56, 8.99], "O52": [6.85, 9.63, 4.55], "O53": [2.89, 4.73, 4.82], "O54": [10.83, 1.2, 7.48], "O55": [6.56, 8.44, 6.69], "O56": [8.64, 3.49, 0.59], "O57": [6.64, 10.46, 8.54], "O58": [4.18, 3.32, 2.84], "O59": [8.41, 6.46, 7.53], "O60": [6.31, 1.42, 3.07], "O61": [10.65, 7.96, 8.67], "O62": [4.65, 7.15, 4.48], "O63": [10.56, 7.67, 1.81], "O64": [8.84, 0.55, 0.82], "O65": [4.28, 10.51, 7.26], "O66": [7.81, 4.04, 4.18], "O67": [8.43, 6.07, 0.42], "O68": [6.09, 5.48, 1.71], "O69": [6.28, 10.68, 0.41], "O70": [13.85, 1.58, 2.38], "O71": [8.97, 2.56, 2.78], "O72": [8.68, 7.77, 5.19], "O73": [9.27, 3.87, 7.57], "O74": [4.69, 10.48, 3.01], "O75": [0.48, 5.53, 3.71], "O76": [0.31, 5.68, 7.47], "O77": [3.1, 5.57, 10.33], "O78": [8.67, 10.98, 3.39], "O79": [-0.68, 5.29, -0.74], "O80": [1.95, 1.55, 7.47], "O81": [4.43, 3.86, 7.11], "O82": [10.03, 2.55, 9.59], "O83": [2.17, 4.61, 1.87], "O84": [4.95, 3.51, 10.67], "O85": [4.87, 1.65, 8.45], "O86": [10.4, 9.15, 3.78], "O87": [9.76, 2.22, 5.3], "O88": [2.78, 1.97, 4.98], "O89": [3.51, 6.84, 1.9], "O90": [2.57, 6.8, 6.28], "O91": [0.65, 10.94, 4.84], "O92": [10.21, 9.42, -0.15], "O93": [1.0, 6.91, 0.3], "O94": [5.38, 7.29, 10.3], "O95": [8.98, 0.03, 8.69], "O96": [7.32, 2.83, 6.29], "O97": [11.37, 7.46, 5.24], "O98": [12.01, 2.19, 11.05], "O99": [2.2, 7.41, 8.86], "O100": [10.13, 9.39, 6.61], "O101": [0.15, 2.76, 2.81], "O102": [7.8, 8.15, 9.74], "O103": [3.03, 0.9, 10.38], "O104": [7.86, 6.76, 3.06], "O105": [1.33, 9.34, 7.2], "O106": [0.72, -0.22, 9.83], "O107": [6.39, 5.84, 5.77], "Yb108": [10.05, 9.96, 1.89]}}, "gap_in_hse06_ev": 5.61, "gap_in_r2scan_ev": 4.49, "levels": [{"charges": "0/−1", "above_valence_edge_in_hse06_ev": 0.94, "below_conduction_edge_in_hse06_ev": 4.67, "above_valence_edge_in_r2scan_ev": 0.32, "notes_on_hse06": ["Here a carrier lies mainly on the film's atoms beyond the defect's first neighbours at charge 0, in a trap that the film has anyway or that the defect made."]}, {"charges": "−1/−2", "above_valence_edge_in_hse06_ev": 5.08, "below_conduction_edge_in_hse06_ev": 0.53, "above_valence_edge_in_r2scan_ev": 3.51}], "vertical_levels": [{"from_charge": "−1", "to_charge": "−2", "above_valence_edge_in_hse06_ev": 5.91, "below_conduction_edge_in_hse06_ev": -0.3, "notes_on_hse06": ["Here it lies within the conduction band."]}, {"from_charge": "−2", "to_charge": "−1", "above_valence_edge_in_hse06_ev": 4.17, "below_conduction_edge_in_hse06_ev": 1.44}], "states_in_hse06": [{"charge": "0", "unpaired_electrons": 2, "carriers": "some trapped elsewhere in the film", "lowest_of_the_charges_tried_at_fermi_levels": "below 0.94 eV", "formation_energy_in_r2scan_ev": 3.46, "bonds_of_the_added_Yb": "O at 2.09, O at 2.16, O at 2.23, O at 2.25, O at 2.28, O at 2.37, O at 2.48 Å", "atoms_with_most_spin": [{"atom": "Yb108", "spin": 1.0}, {"atom": "O98", "spin": 0.69, "from_the_added_atom_angstrom": 4.3, "bonds": "Hf at 2.07, Hf at 2.21, Hf at 2.22 Å"}, {"atom": "O43", "spin": 0.2, "from_the_added_atom_angstrom": 2.1, "bonds": "Hf at 2.07, Yb at 2.09, Hf at 2.14 Å"}], "unpaired_electrons_tried_in_either_method": [2], "starts": {"HSE06": 3, "r²SCAN": 9}, "failed_starts_in_either_method": {"It passed its time limit.": 2}, "largest_force_ev_per_angstrom": 0.034, "relaxed_positions_of_atoms_that_moved_over_0.15_angstrom": {"O43": [0.06, 0.27, 1.68], "O44": [1.41, 3.66, 9.27]}}, {"charge": "−1", "unpaired_electrons": 1, "carriers": "on or beside the defect", "lowest_of_the_charges_tried_at_fermi_levels": "above 0.94 eV and below 5.08 eV", "formation_energy_in_r2scan_ev": 3.78, "correction_included_in_hse06_ev": 0.12, "bonds_of_the_added_Yb": "O at 2.03, O at 2.15, O at 2.23, O at 2.26, O at 2.27, O at 2.37, O at 2.47 Å", "atoms_with_most_spin": [{"atom": "Yb108", "spin": 0.99}], "unpaired_electrons_tried_in_either_method": [1], "starts": {"HSE06": 1, "r²SCAN": 10}, "largest_force_ev_per_angstrom": 0.039, "relaxed_positions_of_atoms_that_moved_over_0.15_angstrom": {"O43": [0.03, 0.17, 1.85]}}, {"charge": "−2", "unpaired_electrons": 0, "carriers": "on or beside the defect", "lowest_of_the_charges_tried_at_fermi_levels": "above 5.08 eV", "formation_energy_in_r2scan_ev": 7.29, "correction_included_in_hse06_ev": 0.45, "bonds_of_the_added_Yb": "O at 2.11, O at 2.19, O at 2.32, O at 2.34, O at 2.40, O at 2.43, O at 2.49 Å", "unpaired_electrons_tried_in_either_method": [0], "starts": {"HSE06": 1, "r²SCAN": 9}, "largest_force_ev_per_angstrom": 0.046, "relaxed_positions_of_atoms_that_moved_over_0.15_angstrom": {"O43": [0.05, 0.22, 1.82], "O63": [10.63, 7.49, 1.82], "O64": [8.79, 0.66, 0.7], "O86": [10.41, 9.06, 3.94], "O92": [10.16, 9.4, -0.31], "O103": [2.96, 0.94, 10.25]}}]}